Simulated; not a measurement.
{"formula": "Ca2Ir2ZnIn3", "space_group": "Cm", "property": "electric field gradients and quadrupole couplings", "method": {"name": "r²SCAN", "program": "dft", "known_error": "These runs use's own PAW data, which differ from the ground state's."}, "notes": ["The gradients are for atoms at rest. Vzz is the tensor's principal value of largest size. A coupling is the size of eQVzz/h, for the isotope's tabulated quadrupole moment Q (Stone, IAEA, INDC(NDS)-0833, 2021). A site's number counts its element's sites in the structure's order.", "Spin–orbit coupling is left out, which can move the gradients at and beside Ir and In. In our tests it moved some heavy elements' by next to nothing, and Bi's in Bi₂Se₃ by over half."], "caution": "Some of these results are doubtful; see the notes after them.", "values": {"sites": {"Ca1": {"Vzz_1e21_V_per_m2": -3.59, "asymmetry": 0.88, "isotope": "43Ca", "quadrupole_coupling_size_MHz": 3.54, "highest_NQR_line_MHz": 0.695}, "Ca2": {"Vzz_1e21_V_per_m2": -3.56, "asymmetry": 0.92, "isotope": "43Ca", "quadrupole_coupling_size_MHz": 3.51, "highest_NQR_line_MHz": 0.683}, "Ir1": {"Vzz_1e21_V_per_m2": -9.26, "asymmetry": 0.69, "Vzz_axis": "at 58° to its shortest bond (to Zn)", "isotope": "191Ir", "quadrupole_coupling_size_MHz": 183, "highest_NQR_line_MHz": 98.3}, "Ir2": {"Vzz_1e21_V_per_m2": -9.15, "asymmetry": 0.65, "Vzz_axis": "at 35° to its shortest bond (to Zn)", "isotope": "191Ir", "quadrupole_coupling_size_MHz": 180, "highest_NQR_line_MHz": 96.5}, "Zn": {"Vzz_1e21_V_per_m2": 4.93, "asymmetry": 0.22, "isotope": "67Zn", "quadrupole_coupling_size_MHz": 14.5, "highest_NQR_line_MHz": 4.32}, "In1": {"Vzz_1e21_V_per_m2": 7.18, "asymmetry": 0.91, "isotope": "115In", "quadrupole_coupling_size_MHz": 134, "highest_NQR_line_MHz": 20.8}, "In2": {"Vzz_1e21_V_per_m2": 8.87, "asymmetry": 0.5, "isotope": "115In", "quadrupole_coupling_size_MHz": 166, "highest_NQR_line_MHz": 27.0}, "In3": {"Vzz_1e21_V_per_m2": 7.87, "asymmetry": 0.78, "isotope": "115In", "quadrupole_coupling_size_MHz": 147, "highest_NQR_line_MHz": 23.3}}}, "structure": {"cell": {"a": 10.454, "b": 4.206, "c": 7.843, "beta": 90.14}, "sites": [["Ca", "2a", 0, 0, 0], ["Ca", "2a", 0.1296, 0, 0.5238], ["Ir", "2a", 0.2791, 0, 1.001], ["Ir", "2a", 0.8427, 0, 0.511], ["Zn", "2a", 0.7247, 0, 0.8135], ["In", "2a", 0.4153, 0, 0.3063], ["In", "2a", 0.4157, 0, 0.7079], ["In", "2a", 0.7068, 0, 0.2031]], "relaxed_in": "r²SCAN", "starting_structure": "a calculated one from the Open Quantum Materials Database"}, "ground_state": {"method": "r²SCAN", "program": "dft", "energy_above_hull_meV_per_atom": 39, "magnetic_order": "none"}, "notes_on_the_results": {"notes": ["By Löwdin's projections in the DFT code, Ir1's d orbitals hold 8.39 electrons, and dxy + dx²−y² − (dxz + dyz)/2 − dz² is +0.09, with z along the axis of Vzz; Ir2's d orbitals hold 8.35 electrons, and dxy + dx²−y² − (dxz + dyz)/2 − dz² is +0.08, with z along the axis of Vzz. These counts move charge from anions to cations, so they compare only between sites with like neighbours, and to about 0.03 electron. A positive imbalance makes Vzz more positive, but uneven p orbitals, which aren't counted, often outweigh it.", "The gradient at Ir1 and Ir2 is less sure than the known error says.", "At Ca1, Ca2, Zn, In1, In2 and In3, a coarser mesh of k-points may change the gradient by up to a quarter, or by 0.04 × 10²¹ V/m² where it is small.", "Where the asymmetry is near 1, Vzz's sign and axis say little."]}, "run_times": {"this_property": ["r²SCAN single point with electric field gradients (8 atoms, 2,240 k-points): 91 s on 16 vCPUs (Intel Xeon).", "r²SCAN single point with electric field gradients on a coarser k-mesh as a check (8 atoms, 1,024 k-points): 2.1 min on 4 vCPUs (Intel Xeon).", "r²SCAN single point (8 atoms, 540 k-points): 38 s on 16 vCPUs (Intel Xeon).", "Together these used 43 vCPU-minutes."]}}